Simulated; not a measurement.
{"molecule": "Rh(NMe2)", "what": "How (dimethylamido)rhodium ionises, takes up an electron and breaks into ions, in the gas", "formula": "C2H6NRh", "ligands": {"NMe2": "dimethylamido"}, "about": "Each species is calculated as one molecule in vacuum, in its lowest form found. Molecules are chosen to fill series, and some have never been made.", "series": ["The ions of M(NMe2), in the gas", "The ions of RhX, in the gas", "The ions of Rh(NMe2)ₙ, in the gas", "Ions by the loss of NMe2 from M(NMe2), in the gas", "Ions by the loss of X from RhX, in the gas", "Ions by the loss of NMe2 from Rh(NMe2)ₙ, in the gas"], "method": {"program": "PySCF 2.15.1, with density fitting. Our own code converges most of its orbitals, by direct minimisation, moves the atoms, and does some of its sums in a faster order.", "structures": "Relaxed in ωB97X-D3(BJ) and def2-TZVP (def2-SVP on C and H past 12 atoms), with core potentials beyond Kr, and with diffuse s and p functions for an anion. Differences of its forces gave the harmonic vibrations. Hirshfeld's charges and spins rest on spherical, spin-restricted Hartree–Fock atoms in their ground configurations, with fractional fillings.", "search": "A neutral's shapes, conformers and spins were searched with the learned potential OrbMol-v2, and then with DFT. Each ion was relaxed in its likely spins, first in def2-SVP, from the neutral's structure, from forms that the potential proposed and, with up to 8 atoms, from stretched and bent ones. NMe2⁺ also started with a hydrogen moved on to the radical's N, O or S. An ion is given in the lowest form that any start reached, even if its bonds changed. Other isomers weren't searched for, and may lie lower.", "energies": "Differences of single points on those structures, with all electrons and scalar relativity (X2C), in x2c-TZVPPall with diffuse s, p and d functions (on H, x2c-TZVPall with a diffuse s). Each electronic state is the lowest found in ωB97X-D3(BJ), and the other methods start from it. Open shells are unrestricted, and so is a singlet where that was found to lower it. The main method is ωB97M-V, whose VV10 term is added after convergence, and B2GP-PLYP is a double hybrid. Each species has the spin that is lowest in ωB97M-V, unless all three other functionals put another lower. PBE0, and r²SCAN more so, tend to spread a hole or an extra electron too widely, which makes such ions too stable. An anion counts only if it holds its electron, in ωB97M-V and at its own structure, since the energy of one that doesn't depends on the basis.", "CCSD(T)": "On BHandHLYP's determinant of the same state, in x2c-QZVPPall with diffuse s to f functions (on H, x2c-TZVPPall with diffuse s and p). The empty orbitals are cut to the natural ones with fillings over about 10⁻⁴, and MP2 adds the rest. The valence is correlated, with the outer core of groups 1 to 12 and the filled d shell of groups 13 and 14. It isn't extrapolated to a complete basis.", "shared_terms": "Every method's value includes the same spin–orbit shift, from two-component X2C with Boettger's screening, in a split-valence basis, with 30% exact and 70% non-collinear Slater exchange, whose spin part is scaled where a transition metal's spin would otherwise change. In tests that scaling itself lowered a state by up to 0.14 eV (2% of an ionisation energy), and which states had it isn't recorded. The shift can also miss much of a degenerate level's lowering, which matters most in small radicals of heavy metals. Adiabatic values and thresholds are for 0 K, with the same unscaled zero-point energies. Vertical ones have none. An affinity is positive where the anion lies below the neutral.", "neutrals_whose_search_was_refined_in_PBE0-D3(BJ)_in_dft": ["NMe2"]}, "checks_against_measurements": ["On 24 measured vertical ionisation energies of transition metals' compounds (d⁰ and d¹⁰ halides and oxides, metallocenes and two carbonyls), ωB97M-V is off by a mean of 0.22 eV (2.3%), which passes the limit of 5% that was set beforehand, as do its trends. It had no case like this one, so this counts as unchecked.", "On 23 measured adiabatic ionisation energies of transition metals' compounds (small oxides, carbonyls, Cp compounds and three monofluorides), ωB97M-V is off by a mean of 0.22 eV (2.9%), which passes the limit of 5% that was set beforehand, as do its trends. It had no case like this one, so this counts as unchecked.", "On 36 measured adiabatic electron affinities of transition metals' compounds (mostly oxides and carbonyls, with only two halides), ωB97M-V is off by a mean of 0.20 eV (9.8%), which passes the limit of 12% that was set beforehand, as do its trends. It had no case like this one, so this counts as unchecked.", "On 14 measured vertical detachment energies (two thirds of them of metal halides' closed-shell anions), ωB97M-V is off by a mean of 0.13 eV (2.7%), but that is too few to judge. It gave no value for 1 more. Its mean signed error is -2.0%, and its largest is 0.22 eV. Its differences between related molecules are 17% off, and 5 of the 5 that are clearly not zero have the right sign. The other methods' mean errors are PBE0-D3(BJ) 11.1% on 14, r²SCAN-D4 15.0% on 14, B2GP-PLYP-D3(BJ) 5.4% on 14, CCSD(T) 1.2% on 14.", "On 16 measured thresholds of dissociative ionisation (of halomethanes, three hydrides and three carbonyls), ωB97M-V is off by a mean of 0.25 eV (2.1%), which passes the limit of 3% that was set beforehand, as do its trends. It had no case like this one, so this counts as unchecked.", "Vertical affinities and the other thresholds have no check of their own."], "check_of_the_search": "120 of these molecules, of up to 25 atoms, were drawn at random and calculated again from other starts, with twice the search. Of 63 main-group ones, 59 kept their ionisation energies and adiabatic affinity within 0.05 eV (about 0.5% of an ionisation energy), and in 1 a value changed by over 0.2 eV or only one search found the ion. Of 57 with a transition metal, 54 kept their ionisation energies and adiabatic affinity within 0.05 eV (about 0.5% of an ionisation energy), and in none a value changed by over 0.2 eV or only one search found the ion.", "check_in_a_second_code": "Psi4 1.11 repeated ωB97M-V's single points for 56 small molecules drawn at random, from its own first guess and with no search for the electronic state. Of 99 adiabatic ionisation energies and affinities, 88 agree within 0.02 eV (about 0.2% of an ionisation energy, or 1% of an affinity), and 9 differ by over 0.1 eV. In 8 of those Psi4's total energies are the higher, as they would be if it stopped in a higher state. The median difference is 0.3 meV. ", "doubts": ["One determinant may give only part of the spin–orbit lowering of the free Rh, so thresholds that produce it may be too high.", "One determinant may give only part of the spin–orbit lowering of the free Rh⁺, so thresholds that produce it may be too high.", "One determinant may give only part of the spin–orbit lowering of the free Rh⁻, so thresholds that produce it may be too high.", "Some of these results are doubtful; see the notes after them."], "ionisation": {"vertical_ionisation_energy": {"eV": {"ωB97M-V": 6.82, "PBE0-D3(BJ)": 6.71, "r²SCAN-D4": 6.73, "B2GP-PLYP-D3(BJ)": 6.82, "CCSD(T)": 6.87}, "agreement": "They agree on its sign, and span 0.16 eV (2% of ωB97M-V's).", "of_which_eV": {"spin–orbit": -0.04}}, "adiabatic_ionisation_energy": {"eV": {"ωB97M-V": 6.74, "PBE0-D3(BJ)": 6.67, "r²SCAN-D4": 6.71, "B2GP-PLYP-D3(BJ)": 6.77, "CCSD(T)": 6.83}, "agreement": "They agree on its sign, and span 0.16 eV (2% of ωB97M-V's).", "of_which_eV": {"zero-point": -0.01, "spin–orbit": -0.03}}, "the_ion's_relaxation_from_the_neutral's_structure_in_ωB97M-V_eV": -0.08, "the_orbital_that_is_emptied_in_ωB97M-V": {"percent_on": {"Rh 4d": 97}, "rms_radius_Å": 1.0, "without_that_electron_it_is_a": "quartet"}}, "attachment": {"vertical_electron_affinity": {"eV": {"ωB97M-V": 0.51, "PBE0-D3(BJ)": 0.62, "r²SCAN-D4": 0.75, "B2GP-PLYP-D3(BJ)": 0.51, "CCSD(T)": 0.77}, "agreement": "They agree on its sign, and span 0.26 eV (51% of ωB97M-V's).", "of_which_eV": {"spin–orbit": 0.0}}, "adiabatic_electron_affinity": {"eV": {"ωB97M-V": 0.61, "PBE0-D3(BJ)": 0.65, "r²SCAN-D4": 0.77, "B2GP-PLYP-D3(BJ)": 0.58, "CCSD(T)": 0.82}, "agreement": "They agree on its sign, and span 0.24 eV (39% of ωB97M-V's).", "of_which_eV": {"zero-point": 0.04, "spin–orbit": 0.03}}, "anion's_vertical_detachment_energy": {"eV": {"ωB97M-V": 0.71, "PBE0-D3(BJ)": 0.75, "r²SCAN-D4": 0.85, "B2GP-PLYP-D3(BJ)": 0.71, "CCSD(T)": 0.9}, "agreement": "They agree on its sign, and span 0.19 eV (27% of ωB97M-V's).", "of_which_eV": {"spin–orbit": 0.01}}, "the_ion's_relaxation_from_the_neutral's_structure_in_ωB97M-V_eV": -0.04, "the_extra_electron's_orbital_in_the_relaxed_anion_in_ωB97M-V": {"percent_on": {"Rh 5s": 75, "Rh 4d": 15, "beyond the free atoms' filled and partly filled shells": 6}, "rms_radius_Å": 2.4, "without_that_electron_it_is_a": "triplet"}}, "breaking": {"a_threshold_is": "The least energy that an electron has to bring, for two parts at rest in their lowest forms. An ion can appear later than that, since no barrier or rate of breaking is calculated, and attachment happens only at the molecule's resonances, which aren't calculated either. A negative threshold means that the step gives out energy. To break a bond into neutrals or an ion pair, an electron usually has to excite the molecule first, which can take several eV more than the energy given. Only the breaks that are listed were calculated, and another, such as one within a ligand or the loss of H2 or HX, may need less.", "breaks": [{"parts": [{"species": "Rh", "name": "rhodium atom", "spins": {"Rh": "quartet", "Rh⁺": "triplet", "Rh⁻": "triplet"}, "in_ωB97M-V_eV": {"adiabatic ionisation energy": 7.11, "adiabatic electron affinity": 1.0}}, {"species": "NMe2", "name": "dimethylaminyl radical", "spins": {"NMe2": "doublet", "NMe2⁺": "singlet", "NMe2⁻": "singlet"}, "in_ωB97M-V_eV": {"adiabatic ionisation energy, to NMe2⁺ (rearranged)": 5.76, "adiabatic electron affinity": 0.47}, "notes": ["NMe2⁺ has 1 stretched or broken C–H bond (1.97 Å) and 1 new N–H contact at a bonding distance (1.02 Å).", "In the search's def2-SVP, the lowest form with the neutral's bonds is a triplet 3.2 eV higher, which may not be a minimum."]}], "thresholds": [{"bond dissociation energy at 0 K": "Rh(NMe2) → Rh + NMe2", "eV": {"ωB97M-V": 2.3, "PBE0-D3(BJ)": 2.13, "r²SCAN-D4": 2.25, "B2GP-PLYP-D3(BJ)": 2.2, "CCSD(T)": 2.26}, "agreement": "They agree on its sign, and span 0.17 eV (7% of ωB97M-V's).", "of_which_eV": {"zero-point": -0.09, "spin–orbit": -0.03}}, {"dissociative ionisation": "e⁻ + Rh(NMe2) → Rh⁺ + NMe2 + 2 e⁻", "eV": {"ωB97M-V": 9.41, "PBE0-D3(BJ)": 9.65, "r²SCAN-D4": 9.95, "B2GP-PLYP-D3(BJ)": 9.6, "CCSD(T)": 9.7}, "agreement": "They agree on its sign, and span 0.54 eV (6% of ωB97M-V's).", "of_which_eV": {"zero-point": -0.09, "spin–orbit": -0.04}, "dissociation_energy_of_Rh(NMe2)⁺_into_these_in_ωB97M-V_eV": 2.67}, {"dissociative ionisation": "e⁻ + Rh(NMe2) → Rh + NMe2⁺ (rearranged) + 2 e⁻", "eV": {"ωB97M-V": 8.06, "PBE0-D3(BJ)": 8.01, "r²SCAN-D4": 8.24, "B2GP-PLYP-D3(BJ)": 7.93, "CCSD(T)": 7.99}, "agreement": "They agree on its sign, and span 0.31 eV (4% of ωB97M-V's).", "of_which_eV": {"zero-point": 0.06, "spin–orbit": -0.03}, "dissociation_energy_of_Rh(NMe2)⁺_into_these_in_ωB97M-V_eV": 1.32}, {"dissociative attachment": "e⁻ + Rh(NMe2) → Rh⁻ + NMe2", "eV": {"ωB97M-V": 1.3, "PBE0-D3(BJ)": 1.21, "r²SCAN-D4": 1.24, "B2GP-PLYP-D3(BJ)": 1.23, "CCSD(T)": 1.12}, "agreement": "They agree on its sign, and span 0.18 eV (14% of ωB97M-V's).", "of_which_eV": {"zero-point": -0.09, "spin–orbit": -0.04}, "dissociation_energy_of_Rh(NMe2)⁻_into_these_in_ωB97M-V_eV": 1.91}, {"dissociative attachment": "e⁻ + Rh(NMe2) → Rh + NMe2⁻", "eV": {"ωB97M-V": 1.84, "PBE0-D3(BJ)": 1.73, "r²SCAN-D4": 1.84, "B2GP-PLYP-D3(BJ)": 1.74, "CCSD(T)": 1.75}, "agreement": "They agree on its sign, and span 0.11 eV (6% of ωB97M-V's).", "of_which_eV": {"zero-point": -0.16, "spin–orbit": -0.03}, "dissociation_energy_of_Rh(NMe2)⁻_into_these_in_ωB97M-V_eV": 2.45}, {"ion pair": "e⁻ + Rh(NMe2) → Rh⁻ + NMe2⁺ (rearranged) + e⁻", "eV": {"ωB97M-V": 7.06, "PBE0-D3(BJ)": 7.1, "r²SCAN-D4": 7.23, "B2GP-PLYP-D3(BJ)": 6.96, "CCSD(T)": 6.86}, "agreement": "They agree on its sign, and span 0.37 eV (5% of ωB97M-V's).", "of_which_eV": {"zero-point": 0.06, "spin–orbit": -0.04}}]}], "notes": ["In ωB97M-V the lowest dissociative ionisation here is e⁻ + Rh(NMe2) → Rh + NMe2⁺ (rearranged) + 2 e⁻, at 8.06 eV. It's the lowest in the other methods too.", "Of the thresholds given, the lowest whose ion keeps its own bonds is e⁻ + Rh(NMe2) → Rh⁺ + NMe2 + 2 e⁻, at 9.41 eV.", "In ωB97M-V the lowest dissociative attachment here is e⁻ + Rh(NMe2) → Rh⁻ + NMe2, at 1.30 eV. It's the lowest in the other methods too."]}, "structures": [{"species": "Rh(NMe2)", "spin": "triplet", "⟨S²⟩_in_ωB97M-V": 2.01, "spins_relaxed": ["singlet", "triplet", "quintet"], "electronic_energies_of_other_low_spins_over_this_one_eV": {"singlet": {"ωB97M-V": 0.19, "PBE0-D3(BJ)": 0.17, "r²SCAN-D4": 0.19, "B2GP-PLYP-D3(BJ)": 0.16, "note": "This is a mixture of spins (⟨S²⟩ is 1.01 in ωB97M-V), so the pure singlet's gap may differ much. It's probably about twice as large."}}, "starts_relaxed": {"by the learned potential": 28, "by DFT": 3}, "in_ωB97X-D3(BJ)": {"parts": [{"part": "Rh", "count": 1, "Hirshfeld_charge_e": 0.17, "Hirshfeld_spin": 1.61}, {"part": "NMe2", "count": 1, "distances_Å": {"Rh–N": 1.882}, "Hirshfeld_charge_e": -0.17, "Hirshfeld_spin": 0.39}], "zero_point_energy_eV": 2.203, "atoms_Å": "Rh 0.000 0.000 0.000; C 0.928 -0.120 -2.780; N 0.341 0.670 -1.725; C 0.043 2.025 -2.122; H 1.877 0.317 -3.129; H 0.257 -0.191 -3.650; H 1.133 -1.133 -2.428; H 0.952 2.559 -2.440; H -0.399 2.576 -1.289; H -0.667 2.050 -2.963"}}, {"species": "Rh(NMe2)⁺", "spin": "quartet", "⟨S²⟩_in_ωB97M-V": 3.76, "spins_relaxed": ["doublet", "quartet", "sextet"], "electronic_energies_of_other_low_spins_over_this_one_eV": {"doublet": {"ωB97M-V": 0.09, "PBE0-D3(BJ)": 0.14, "r²SCAN-D4": 0.15, "B2GP-PLYP-D3(BJ)": 0.21, "note": "This is a mixture of spins (⟨S²⟩ is 1.20 in ωB97M-V), so the pure doublet's gap may differ much."}}, "starts_relaxed": {"by the learned potential": 24, "by DFT": 5}, "in_ωB97X-D3(BJ)": {"parts": [{"part": "Rh", "count": 1, "Hirshfeld_charge_e": 0.68, "Hirshfeld_spin": 2.06}, {"part": "NMe2", "count": 1, "distances_Å": {"Rh–N": 1.972}, "Hirshfeld_charge_e": 0.32, "Hirshfeld_spin": 0.94}], "zero_point_energy_eV": 2.194, "atoms_Å": "Rh 0.000 0.000 0.000; C 0.946 -0.071 -2.853; N 0.360 0.724 -1.798; C 0.061 2.092 -2.159; H 1.884 0.389 -3.184; H 0.267 -0.099 -3.714; H 1.143 -1.088 -2.515; H 0.980 2.598 -2.477; H -0.378 2.632 -1.321; H -0.636 2.106 -3.005"}}, {"species": "Rh(NMe2)⁻", "spin": "doublet", "⟨S²⟩_in_ωB97M-V": 1.12, "spins_relaxed": ["doublet", "quartet"], "electronic_energies_of_other_low_spins_over_this_one_eV": {"quartet": {"ωB97M-V": 0.16, "PBE0-D3(BJ)": 0.09, "r²SCAN-D4": 0.12, "B2GP-PLYP-D3(BJ)": 0.05}}, "starts_relaxed": {"by the learned potential": 20, "by DFT": 4}, "in_ωB97X-D3(BJ)": {"parts": [{"part": "Rh", "count": 1, "Hirshfeld_charge_e": -0.47, "Hirshfeld_spin": 0.93}, {"part": "NMe2", "count": 1, "distances_Å": {"Rh–N": 1.984}, "Hirshfeld_charge_e": -0.53, "Hirshfeld_spin": 0.07}], "zero_point_energy_eV": 2.166, "atoms_Å": "Rh 0.000 0.000 0.000; C 0.365 -0.231 -2.910; N -0.377 0.461 -1.892; C -0.499 1.854 -2.228; H 1.393 0.163 -3.058; H -0.140 -0.161 -3.895; H 0.458 -1.292 -2.655; H 0.477 2.374 -2.336; H -1.065 2.382 -1.455; H -1.032 1.990 -3.193"}}], "notes_on_the_results": {"doubts": ["The doublet of Rh(NMe2)⁺ lies too close to its quartet to be sure of its spin.", "In ωB97M-V, Rh(NMe2)⁻ is a mixture of spins (⟨S²⟩ is 1.12, against 0.75 for a pure doublet), and no energy is corrected for that.", "The doublet of Rh lies too close to its quartet to be sure of its spin.", "In ωB97M-V, Rh(NMe2)⁻ at the neutral's structure is a mixture of spins (⟨S²⟩ is 1.21, against 0.75 for a pure doublet), and no energy is corrected for that."]}, "run_times": ["search over shapes, conformers and spins, with the learned potential OrbMol-v2 (10 atoms): 27 s on 4 vCPUs (AMD EPYC).", "ωB97X-D3(BJ) relaxations of a neutral species, with its vibrations, and its single points in four functionals and with spin–orbit coupling, and its ions at that structure, its Hartree–Fock orbitals and its dipole in small fields, in PySCF, 3 runs (1 to 10 atoms): 111 to 1,710 s each on 4 vCPUs (AMD EPYC).", "CCSD(T) in a quadruple-zeta basis, in PySCF, 6 runs (10 atoms): 508 to 1,358 s each on 16 vCPUs (AMD EPYC, Intel Xeon).", "search over the ions' shapes, conformers and spins, with the learned potential OrbMol-v2, 2 runs (9 to 10 atoms): 38 to 78 s each on 4 vCPUs (AMD EPYC).", "ωB97X-D3(BJ) relaxations of a cation, with its vibrations, and its single points in four functionals and with spin–orbit coupling, in PySCF, 3 runs (1 to 10 atoms): 38 to 868 s each on 4 vCPUs (AMD EPYC, Intel Xeon).", "ωB97X-D3(BJ) relaxations of an anion, with its vibrations, and its single points in four functionals and with spin–orbit coupling, in PySCF, 3 runs (1 to 10 atoms): 69 to 1,829 s each on 4 vCPUs (AMD EPYC).", "CCSD(T) in a quadruple-zeta basis, in PySCF, 6 runs (1 to 9 atoms): 29 to 250 s each on 4 vCPUs (AMD EPYC, Intel Xeon)."]}